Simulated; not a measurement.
{"formula": "NbRhP", "space_group": "P-62m", "property": "orbital make-up of the electronic states", "method": {"name": "r²SCAN, with Löwdin's projections of the states", "program": "our DFT code", "known_error": "In our tests on 61 crystals, our DFT code and VASP agreed within 0.05 eV on a centre and 1 point on a share nine times in ten, but another choice of orbitals often changes a share by 10 to 60% of itself, and typically moves a centre by 0.1 eV, or by 0.3 for an early metal's d and 0.7 for a metal's p."}, "notes": ["Our DFT code projects the states on free atoms' orbitals, made orthogonal by Löwdin's method, and our own script averages over energy, so counts and shares are approximate.", "A shell's centre is the mean energy of the middle 80% of its filled states, over all its element's atoms, and its marks are the means around their 10% and 90% points. Its count includes its share of the bonds, so a formally empty shell has one too.", "Energies are from the Fermi level, and states are counted down to −12 eV, or −17 for Nb 4d and P 3p. A shell may have gaps between its marks, so its centre is a mean and needn't be a level. Weight in a distant band can pull a mark far out, and the centre too.", "Densities of states are of both spins, and are converged to about 5%, except beside narrow peaks and in dips. Those at the Fermi level are averaged over about 0.1 eV, so beside a steep edge they take in its tail.", "The rest of the states lies in shells that aren't named, such as most elements' outer s, or in no orbital, as between the atoms. Most metals' empty p shells aren't projected on, so their neighbours' counts and shares take in part of that weight."], "caution": "The crystal's structure or ground state is in some doubt; see the notes after the results.", "values": {"filled_shells": {"Nb 4d": {"electrons_per_atom": 4.3, "centre_eV": -2.94, "lower_mark_eV": -7.5, "upper_mark_eV": -0.3}, "Rh 4d": {"electrons_per_atom": 8.2, "centre_eV": -3.47, "lower_mark_eV": -6.1, "upper_mark_eV": -1.2}, "P 3p": {"electrons_per_atom": 3.5, "centre_eV": -5.35, "lower_mark_eV": -7.1, "upper_mark_eV": -2.0}}, "states_at_the_fermi_level_per_eV_per_atom": 0.47, "mean_states_per_eV_per_atom_in_ranges_from_the_fermi_level": {"−1.5 to 0 eV": 0.64, "−0.3 to 0 eV": 0.78, "0 to 0.3 eV": 0.31, "0 to 1.5 eV": 0.62}, "shares_at_the_fermi_level_percent": {"Nb 4d": 65, "Rh 4d": 22, "P 3p": 4, "the rest": 9}, "states_at_the_fermi_level_per_eV_per_atom_of_its_element": {"Nb 4d": 0.91, "Rh 4d": 0.3, "P 3p": 0.062}}, "structure": {"cell": {"a": 6.255, "c": 3.793}, "sites": [["Nb", "3f", 0.4021, 0, 0], ["Rh", "3g", 0.7339, 0, 0.5], ["P", "1a", 0, 0, 0], ["P", "2d", "1/3", "2/3", 0.5]], "relaxed_in": "r²SCAN", "starting_structure": "a calculated one from the Open Quantum Materials Database"}, "ground_state": {"method": "r²SCAN", "program": "our DFT code", "energy_above_hull_meV_per_atom": 26, "magnetic_order": "none"}, "notes_on_the_results": {"notes": ["Within 1.5 eV of the Fermi level the density of states, per eV and atom and averaged over about 0.1 eV, is highest (0.96) at +1.40 eV. Within 1.5 eV of the Fermi level it is lowest (0.28) at +0.15 eV.", "The remaining notes are on the crystal's structure and ground state.", "The crystal lies 26 meV per atom above another structure of this formula, one from the Materials Project in space group Pnma."]}, "run_times": {"this_property": ["Our DFT code, r²SCAN single point with density of states (9 atoms, 441 k-points, 2,448-point k-mesh for the density of states): 74 s on 4 vCPUs (Intel Xeon)."]}}